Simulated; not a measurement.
{"formula": "Rb2GdYTe4", "space_group": "P-3m1", "property": "relaxed structure and formation energy", "method": {"name": "r²SCAN+rVV10", "program": "dft"}, "notes": ["A learned potential took the relaxation's first steps, and DFT finished it. No distortion of lower symmetry was looked for, except any that an order of spins or orbitals brings, so the crystal may be unstable against one.", "The values with spin–orbit coupling rest on a further run, with no atom moved and the spins started along c. All the others leave it out.", "The hull is built from a list of measured and predicted phases of these elements, in the same method. Most of those were relaxed by a learned potential and then loosely by DFT, which in a few left the potential's cell as it was.", "In our tests the cohesive energies of 22 transition metals missed by 0.4 eV per atom on average, and a compound carries its elements' errors in proportion.", "A label such as Te1 counts that element's sites, in the structure's order.", "Our list of phases has no other structure of this formula, so none was compared.", "Its gap is called direct or indirect in the zone of the magnetic cell, which is twice as large as the crystal's primitive cell and folds its bands.", "The gap in r²SCAN+rVV10 is typically 20 to 30% too narrow, by our tests.", "With spin–orbit coupling a gap in r²SCAN+rVV10 is usually too narrow, so it needn't be nearer the real one than the gap without.", "r²SCAN+rVV10 can choose the wrong magnetic order, or give one to a crystal that really has none."], "values": {"formation_energy_eV_per_atom": -1.644, "energy_above_hull_meV_per_atom": 3, "cohesive_energy_eV_per_atom": 4.18, "band_gap_eV": 1.66, "gap_is_direct": true, "least_direct_gap_eV": 1.66, "density_g_per_cm3": 5.19, "volume_Å3_per_atom": 37.1, "magnetic_order": "antiferromagnetic", "kind_of_order_is_decided_in_this_method": true, "net_moment_μB_per_formula_unit": 0.0, "formation_energy_with_spin_orbit_eV_per_atom": -1.636, "band_gap_with_spin_orbit_eV": 1.39, "dimensions_of_bonding": 3, "is_polar": false, "nearest_neighbours_Å": {"Y–Te": 3.1, "Gd–Te": 3.12, "Rb–Te": 3.62}, "neighbours": {"Rb": "6 Te at 3.62 Å [RbTe₆ trigonal prism]", "Gd": "6 Te at 3.12 Å [GdTe₆ octahedron]", "Y": "6 Te at 3.10 Å [YTe₆ octahedron]", "Te1": "3 Y at 3.10 Å and 3 Rb at 3.62 Å", "Te2": "3 Gd at 3.12 Å and 3 Rb at 3.62 Å"}, "lowest_mixture_of_other_formulas": [{"formula": "RbGdTe2", "space_group": "R-3m", "share_of_atoms": 0.5, "formation_energy_eV_per_atom": -1.633, "structure_is_by_analogy": true}, {"formula": "RbYTe2", "space_group": "R-3m", "share_of_atoms": 0.5, "formation_energy_eV_per_atom": -1.66, "structure_is_by_analogy": true}], "energy_above_that_mixture_meV_per_atom": 3}, "structure": {"cell": {"a": 4.499, "c": 16.927}, "sites": [["Rb", "2d", "1/3", "2/3", 0.2508], ["Gd", "1a", 0, 0, 0], ["Y", "1b", 0, 0, 0.5], ["Te", "2d", "1/3", "2/3", 0.6005], ["Te", "2d", "1/3", "2/3", 0.8979]], "relaxed_in": "r²SCAN+rVV10", "before_relaxation": {"source": "a calculated one from the Open Quantum Materials Database", "space_group": "P-3m1", "cell": {"a": 4.532, "c": 17.176}, "sites": [["Rb", "2d", "1/3", "2/3", 0.25], ["Gd", "1a", 0, 0, 0], ["Y", "1b", 0, 0, 0.5], ["Te", "2d", "1/3", "2/3", 0.5999], ["Te", "2d", "1/3", "2/3", 0.8998]]}}, "notes_on_the_results": {"notes": ["Through its 6 Te, Gd shares edges with 6 Gd. Through its 6 Te, Y shares edges with 6 Y. That count leaves out Rb.", "The formation energy is relative to bcc Rb, ferromagnetic hcp Gd, hcp Y (ferromagnetic in r²SCAN+rVV10, unlike the real metal; the moments lower that metal by about 40 meV per Y atom) and trigonal Te."], "on_the_method": {"known_error": "On compounds with a large volume per atom in our tests, it missed measured formation enthalpies by 0.06 eV per atom and volumes by 1.7% on average. Its competing phases and elements may have used any of our builds. Put on one zero, their energies agreed within 0.13 meV per atom in nine of ten, but about one magnetic run in fifty ended in another state."}}, "run_times": {"relaxation_and_ground_state": ["The learned potential PET-OMat, first guess at the structure, which DFT may not use (8 atoms): 12 s on 4 vCPUs (AMD EPYC).", "r²SCAN+rVV10 single point, 5 runs (spin-polarised): from 11 s (8 atoms, 36 k-points, light settings) to 24 s (8 atoms, 72 k-points, light settings) on 4 vCPUs (Intel Xeon), summing to 84 s.", "r²SCAN+rVV10 single point, 2 runs (16 atoms, spin-polarised, light settings): 13 s (36 k-points) and 20 s (18 k-points) on 16 vCPUs (Intel Xeon).", "r²SCAN+rVV10 relaxation, 4 runs (spin-polarised): from 18 s (8 atoms, 36 k-points, 5 steps) to 51 s (16 atoms, 150 k-points, 2 steps) on 16 vCPUs (Intel Xeon), summing to 2.1 min.", "r²SCAN+rVV10 single point with band energies, 5 runs (16 atoms, spin-polarised): from 21 s (12 k-points, bands at 12 k-points) to 80 s (150 k-points, bands at 33 k-points) on 16 vCPUs (Intel Xeon), summing to 4.7 min.", "r²SCAN+rVV10+SOC single point with band energies, 2 runs (16 atoms, 12 k-points): 46 s (with a search for the band edges over many further k-points) and 49 s (bands at 12 k-points) on 16 vCPUs (Intel Xeon).", "Together these used 2.5 vCPU-hours."]}}